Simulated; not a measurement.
{"formula": "SrLa2SnN4", "space_group": "Cmcm", "property": "large polarons", "method": {"name": "r²SCAN, by Fröhlich's model and Feynman's solution of it, from the band masses, the Born charges and the vibrations at Γ", "program": "dft", "known_error": "In our tests on six simple semiconductors and halides, the electrons' coupling lay within 20% of the value that follows from measurements in five (listed by Devreese, arXiv:cond-mat/0004497) and was half of it in CuCl (whose measured phonon we took from memory), and holes, edges of d or f bands and compounds of Pb, Bi or Po weren't tested."}, "notes": ["Spin–orbit coupling is left out. Where an edge is made of the levels of Sn, other than s levels, it can change that carrier's mass severalfold, and the other values change with the mass.", "Masses are in electron masses, at the polar phonons' energy from each band edge, and α is the Fröhlich coupling. The model leaves out short-range forces, which can trap a carrier whatever its α.", "Here k is in the reciprocal vectors of the cell that is given."], "caution": "Some of these results are doubtful; see the notes after them.", "structure": {"cell": {"a": 3.638, "b": 12.597, "c": 12.733}, "sites": [["Sr", "4c", 0, 0.1053, 0.25], ["La", "8f", 0, 0.3707, 0.0334], ["Sn", "4c", 0, 0.837, 0.25], ["N", "4a", 0, 0, 0], ["N", "4c", 0, 0.4331, 0.25], ["N", "8f", 0, 0.2617, 0.6224]], "relaxed_in": "r²SCAN", "starting_structure": "a calculated one from the Alexandria database"}, "values": {"electron_frohlich_coupling": null, "electron_polaron_binding_meV": null, "electron_polaron_mass_m_e": null, "hole_frohlich_coupling": null, "hole_polaron_binding_meV": null, "hole_polaron_mass_m_e": null, "mean_longitudinal_polar_phonon_meV": null}, "ground_state": {"method": "r²SCAN", "program": "dft", "energy_above_hull_meV_per_atom": 73, "magnetic_order": "none"}, "notes_on_the_results": {"notes": ["A vibration at Γ is imaginary, at 81i cm⁻¹, so the crystal would distort. That vibration's kinetic energy is 50% N and 44% Sr.", "ε∞ is 7.05. What follows is for the undistorted crystal, and leaves out any vibration that stays imaginary with the long wave's own field. By the others, 1/ε∞ − 1/ε₀, as a mean over directions, is 0.118. The longitudinal polar modes that screen most lie between 29 and 83 meV. Of all this, only ε∞ counts as a value.", "Electrons, at Γ: the conductivity mass is 0.31, and α uses ⟨√m⟩² = 0.33. Summed over the polar modes, α is 1.15, and with a mean phonon of 51 meV the length √(ħ/2mω) is 15.2 Å. The polaron is bound by 58.9 meV, and its mass is 0.39. None of these numbers for the electrons counts as a value, since the crystal would distort.", "Holes, at the zone-boundary point k = (0.5, 0.5, 0): the conductivity mass is 1.7, and α uses ⟨√m⟩² = 1.9. Summed over the polar modes, α is 2.82, and with a mean phonon of 50 meV the length √(ħ/2mω) is 6.3 Å. The polaron is bound by 146 meV, and its mass is 3.4. With the band's anisotropy, the coupling is taken to add to the polaron's mass as α = 3.16 would in a round band. By direction and band, the masses run from about 0.93 to 3.7 or more, so one mass stands for them only roughly. Another valley at a point near k = (0.36, 0, 0), 0.06 eV further from the gap, is left out. None of these numbers for the holes counts as a value, since the crystal would distort.", "With so narrow a calculated gap, ε∞ and a light band's mass can be far off, and the polarons' values with them.", "The remaining notes are on the crystal's structure and ground state.", "At its size, the gap in r²SCAN is typically 20 to 40% too narrow, by our tests, and can be under half the real one."]}, "run_times": {"this_property": ["r²SCAN DFPT Γ-point phonons, permittivity and Born charges with their ground state (16 atoms, 80 k-points, further k-points of its own for the field's response): 1.8 min on 16 vCPUs (Intel Xeon).", "r²SCAN single point with band energies, 2 runs (16 atoms, 80 k-points): 14 s (bands at 56 k-points) and 20 s (bands at 91 k-points) on 16 vCPUs (Intel Xeon).", "r²SCAN single point with band energies, 3 runs (16 atoms, 80 k-points): from 29 s (bands at 11 k-points) to 40 s (bands at 15 k-points) on 4 vCPUs (Intel Xeon), summing to 1.8 min.", "Together these used 45 vCPU-minutes."]}}